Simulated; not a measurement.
{"formula": "CaTe", "space_group": "Fm-3m", "property": "the elastic constants, and the bulk, shear and Young's moduli", "method": {"name": "small strains, starting from the crystal as relaxed in optB88-vdW", "program": "VASP 6.6.1", "run_in": "optB88-vdW", "as_run": ["VASP strained the relaxed crystal, in optB88-vdW."], "in_general": "The cell is strained slightly along each independent direction, its atoms are relaxed, and the elastic constants are read from the stresses, in the ground state's own method and magnetic order. The moduli are Hill's means for a dense polycrystal at 0 K. They say how a perfect crystal gives at first, and nothing of when it yields or breaks. Our DFT code, VASP or ABINIT gives the forces and stresses, and our own scripts fit the constants to them. Outside our DFT code they also relax the atoms, and they correct VASP's stress for its cutoff."}, "notes": ["VASP strained the relaxed crystal, in optB88-vdW."], "values": {"bulk_modulus_in_GPa": 40, "shear_modulus_in_GPa": 26, "Young's_modulus_in_GPa": 64}, "structure": {"cell": {"a": 6.356}, "sites": [["Ca", "4a", 0, 0, 0], ["Te", "4b", 0.5, 0.5, 0.5]], "relaxed_in": "optB88-vdW", "starting_structure": "a measured one from the Crystallography Open Database"}, "notes_on_the_results": {"notes": ["Elastic constants in GPa (atoms relaxed under strains of about 1%): C₁₁ = 91.9, C₁₂ = 13.8, C₄₄ = 19.5.", "A polycrystal, by Hill's mean: bulk modulus 39.8 GPa, shear modulus 25.9 GPa, Young's modulus 63.8 GPa, Poisson's ratio 0.23."]}, "run_times": {"this_calculation": ["The learned potential PET-OMat, finite-difference Hessian to precondition DFT's relaxation, 2 runs (2 atoms): 1 s each on 4 vCPUs (AMD EPYC).", "VASP, optB88-vdW relaxation in a fixed cell for the elastic constants, 2 runs (2 atoms, 7×7×7 k-mesh, 1 step): 22 to 27 s each on 16 vCPUs (Intel Xeon).", "Together these used 13 vCPU-minutes."]}}